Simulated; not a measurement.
{"formula": "Ca2RhZn", "space_group": "Amm2", "property": "orbital make-up of the electronic states", "method": {"name": "r²SCAN, with Löwdin's projections of the states", "program": "our DFT code", "known_error": "In our tests on 61 crystals, our DFT code and VASP agreed within 0.05 eV on a centre and 1 point on a share nine times in ten, but another choice of orbitals often changes a share by 10 to 60% of itself, and typically moves a centre by 0.1 eV, or by 0.3 for an early metal's d and 0.7 for a metal's p."}, "notes": ["Our DFT code projects the states on free atoms' orbitals, made orthogonal by Löwdin's method, and our own script averages over energy, so counts and shares are approximate.", "A shell's centre is the mean energy of the middle 80% of its filled states, over all its element's atoms, and its marks are the means around their 10% and 90% points. Its count includes its share of the bonds, so a formally empty shell has one too.", "In our tests against measurement (in arXiv:1505.05245 and arXiv:2007.11150), r²SCAN put the d states of Zn and Cd 1.6 to 3.2 eV too high.", "Energies are from the Fermi level, and states are counted down to −12 eV, or −17 for Zn 3d. A shell may have gaps between its marks, so its centre is a mean and needn't be a level. Weight in a distant band can pull a mark far out, and the centre too.", "Densities of states are of both spins, and are converged to about 5%, except beside narrow peaks and in dips. Those at the Fermi level are averaged over about 0.1 eV, so beside a steep edge they take in its tail.", "The empty d shell of Ca is projected on for the shares, and not for the counts.", "The d shell of Ca is wide enough to take in part of the neighbours' states, so its weight at the Fermi level can be too high."], "caution": "Some of these results are doubtful; see the notes after them.", "values": {"filled_shells": {"Rh 4d": {"electrons_per_atom": 9.0, "centre_eV": -1.77, "lower_mark_eV": -2.6, "upper_mark_eV": -1.0}, "Zn 3d": {"electrons_per_atom": 10.0, "centre_eV": -7.32, "lower_mark_eV": -7.4, "upper_mark_eV": -7.3}}, "states_at_the_fermi_level_per_eV_per_atom": 0.41, "mean_states_per_eV_per_atom_in_ranges_from_the_fermi_level": {"−1.5 to 0 eV": 0.71, "−0.3 to 0 eV": 0.52, "0 to 0.3 eV": 0.41, "0 to 1.5 eV": 0.62}, "shares_at_the_fermi_level_percent": {"Ca 3d": 32, "Rh 4d": 23, "the rest": 45}, "states_at_the_fermi_level_per_eV_per_atom_of_its_element": {"Ca 3d": 0.26, "Rh 4d": 0.37, "Zn 3d": 0.007}}, "structure": {"cell": {"a": 4.213, "b": 4.231, "c": 10.775}, "sites": [["Ca", "2a", 0, 0, 0], ["Ca", "2b", 0.5, 0, 0.2822], ["Rh", "2a", 0, 0, 0.6998], ["Zn", "2b", 0.5, 0, 0.5802]], "relaxed_in": "r²SCAN", "starting_structure": "a calculated one from the Alexandria database"}, "ground_state": {"method": "r²SCAN", "program": "our DFT code", "energy_above_hull_meV_per_atom": 22, "magnetic_order": "none"}, "notes_on_the_results": {"notes": ["Within 1.5 eV of the Fermi level the density of states, per eV and atom and averaged over about 0.1 eV, is highest (1.98) at the lower end of that range. Within 1.5 eV of the Fermi level it is lowest (0.31) at −0.50 eV.", "The rest of the states lies in shells that aren't named, such as most elements' outer s, or in no orbital, as between the atoms. At the Fermi level it is so large that the named shells are a poor description. Most metals' empty p shells aren't projected on, so their neighbours' counts and shares take in part of that weight.", "The remaining notes are on the crystal's structure and ground state.", "The crystal lies 22 meV per atom above another structure of this formula, one from Alexandria in space group P2_1/m."]}, "run_times": {"this_property": ["Our DFT code, r²SCAN single point with density of states, 2 runs (4 atoms, 9×9×9 k-mesh, 4,624-point k-mesh for the density of states): 22 to 23 s each on 16 vCPUs (AMD EPYC).", "Of these, the runs added for the analysis of the shells (methods run: r²SCAN) used 6.1 vCPU-minutes.", "Of these, the runs added for the analysis of the Fermi level (methods run: r²SCAN) used 5.9 vCPU-minutes.", "A calculation may also rest on runs that weren't added for it."]}}